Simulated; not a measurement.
{"formula": "Eu", "space_group": "P6_3/mmc", "property": "a calculation that gave no result", "of": {"calculation": "the spins' linear response", "settings": {"transition": "Néel", "functional": "r2SCAN+U"}}, "method": {"name": "the spins' linear response, for the crystal as relaxed in r²SCAN", "program": "dft"}, "notes": ["The remaining notes are on the crystal's structure and ground state.", "r²SCAN puts Eu's filled 4f levels too high, which narrows the gap of a compound of divalent Eu or closes it, and its volume can be 5% too small.", "r²SCAN can choose the wrong magnetic order in a metal."], "caution": "The crystal's structure or ground state is in some doubt; see the notes after the results.", "structure": {"cell": {"a": 3.942, "c": 6.344}, "sites": [["Eu", "2c", "1/3", "2/3", 0.25]], "relaxed_in": "r²SCAN", "starting_structure": "a calculated one from the Materials Project"}, "ground_state": {"method": "r²SCAN", "program": "dft", "energy_above_hull_meV_per_atom": 7, "magnetic_order": "antiferromagnetic"}, "notes_on_the_results": {"notes": ["The calculation in r²SCAN+U (U = 5.4 eV on Eu) gave no ordering temperature. The response couldn't be completed, as happens where a moment dies on the finer mesh or the state is unstable, so there are no values.", "The remaining notes are on the crystal's structure and ground state.", "In its magnetic order, a distortion shifts atoms by up to 0.08 Å, which is averaged out in the structure that is given.", "r²SCAN puts another form of this element lower, and its energy above the hull is measured from that."]}, "run_times": {"this_calculation": ["r²SCAN+U single point (4 atoms, 144 k-points, spin-polarised, light settings): 8 s on 4 vCPUs (AMD EPYC).", "r²SCAN+U single point with exchange couplings, stopped by an error (4 atoms, 676 k-points, spin-polarised): 63 s on 16 vCPUs (AMD EPYC).", "Together these used 17 vCPU-minutes."]}}